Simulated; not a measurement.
{"formula": "GdFe6Sn6", "space_group": "Cmcm", "property": "magnetic ground state among collinear orders", "method": {"name": "r²SCAN", "program": "dft", "known_error": "On metals of V to Ni other than oxides and halides in our tests, it told rightly whether a magnet has a net moment or is an antiferromagnet in 82 of 96, made strong magnets' net moments 14% too large on average, and gave moments to 13 of 22 that have no magnetic order. Its competing phases and elements may have used any of our builds. Put on one zero, their energies agreed within 0.13 meV per atom in nine of ten, but about one magnetic run in fifty ended in another state."}, "notes": ["The moments are spins alone, and a site's is that within a sphere whose radius is about 0.4 of its atom's shortest bond.", "A label such as Fe1 counts that element's sites, in the structure's order.", "The values with spin–orbit coupling rest on a further run, with no atom moved and the spins started along c. All the others leave it out.", "Moments that are too large can reverse the polarisation's sign, as they do in iron.", "r²SCAN puts the magnetic metals Cr, Fe and Co too low in energy beside many of their compounds, so one that has been made can seem unstable, most of all where that element is among its competing phases. r²SCAN puts grey tin, the reference for Sn, about 0.1 eV per atom too far below white tin, the metal (against the real difference in Mehl et al., arXiv:2010.07168). So a metal's formation energy can be about 0.1 eV too high for each Sn atom, as our fit to measured intermetallics also finds, with a wide scatter. That changes its energy above the hull only where elemental Sn is a competing phase.", "In our tests r²SCAN made most magnetic metals' net moments too large, a few by over half. A weak moment can be several times too large, and even a large one may not be real."], "caution": "Some of these results are doubtful; see the notes after them.", "values": {"magnetic_order": "ferrimagnetic", "kind_of_order_is_decided_in_this_method": true, "net_moment_μB_per_formula_unit": 7.58, "magnetisation_T": 0.38, "site_moments_μB": {"Gd": -7.24, "Fe1": 2.74, "Fe2": 2.74, "Fe3": 2.75, "Sn1": -0.05, "Sn2": -0.05, "Sn3": -0.05, "Sn4": -0.06, "Sn5": -0.08}, "spin_polarisation_at_fermi_level_percent": -20, "with_spin_orbit": {"sizes_of_spin_moments_μB": {"Gd": 7.22, "Fe": 2.73}, "net_spin_moment_μB_per_formula_unit": 7.47}, "without_it_on_the_same_k_points": {"sizes_of_spin_moments_μB": {"Gd": 7.25, "Fe": 2.73}, "net_spin_moment_μB_per_formula_unit": 7.44}, "list_of_orders": [{"order": "the ground state's order (spins opposed in none of the Fe2–Fe3 pairs at 2.70 Å, none of the Fe1–Fe3 pairs at 2.71 Å, none of the Fe2–Fe2 pairs at 4.45 Å, none of the Gd–Gd pairs at 5.52 Å and all of the Fe1–Gd pairs at 3.48 Å)", "energy_meV_per_magnetic_atom": -17.0}, {"order": "spins opposed in none of the Fe2–Fe3 pairs at 2.70 Å, none of the Fe1–Fe3 pairs at 2.71 Å, all of the Fe2–Fe2 pairs at 4.45 Å, none of the Gd–Gd pairs at 5.52 Å and half of the Fe1–Gd pairs at 3.48 Å", "energy_meV_per_magnetic_atom": -9.7}, {"order": "parallel spins", "energy_meV_per_magnetic_atom": 0}, {"order": "spins opposed in all of the Fe2–Fe3 pairs at 2.70 Å, none of the Fe1–Fe3 pairs at 2.71 Å, none of the Fe2–Fe2 pairs at 4.45 Å, none of the Gd–Gd pairs at 5.52 Å and all of the Fe1–Gd pairs at 3.48 Å", "energy_meV_per_magnetic_atom": 127}]}, "structure": {"cell": {"a": 9.036, "b": 18.778, "c": 5.429}, "sites": [["Gd", "4c", 0, 0.1276, 0.25], ["Fe", "8d", 0.25, 0.25, 0], ["Fe", "8e", 0.2472, 0, 0], ["Fe", "8g", 0.2476, 0.8749, 0.25], ["Sn", "4c", 0, 0.2951, 0.25], ["Sn", "4c", 0, 0.4596, 0.25], ["Sn", "4c", 0, 0.7891, 0.25], ["Sn", "4c", 0, 0.9582, 0.25], ["Sn", "8g", 0.1618, 0.6247, 0.25]], "relaxed_in": "r²SCAN", "starting_structure": "a calculated one from the Open Quantum Materials Database"}, "ground_state": {"method": "r²SCAN", "program": "dft", "energy_above_hull_meV_per_atom": 69}, "notes_on_the_results": {"notes": ["By their coarse meshes of k-points, the list's energies can be several meV off.", "The polarisation is averaged over about 0.1 eV, and is negative since it favours the minority spin.", "Spins are parallel out to 2.71 Å, and opposed in all of the Fe1–Gd pairs at 3.50 Å and in all of the Fe3–Gd pairs at 3.52 Å.", "This is the lowest state found from 75 collinear starts. The list's distances and energies, per Gd or Fe atom, are from rougher runs with fewer k-points, on the structure relaxed from parallel spins. With the two compared states relaxed and with the full k-points, this state lies 18.8 meV per Gd or Fe atom below parallel spins. The list leaves out further states, from +26 up."]}}